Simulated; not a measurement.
{"step": "CH3N* → CH3* + N*", "face": "CoAl(110)", "about": "Part of a network of reactions for the thermal atomic layer deposition of CoAl on itself. The slab was cut from the crystal at rev-vdW-DF2's lattice (a = 2.839 Å), and is 6.2 Å thick, with its lowest 50% of atoms held and Al and Co outermost. It's the face that NiAl and RhAl have lowest in rev-vdW-DF2, and its surface energy is 5% above that of CoAl's own lowest, (210), at the middle of the film's range of chemical potentials. In rev-vdW-DF2's tests of this slab with Cl, CO and an adatom, a finer k-mesh than the energies' moved an energy of adsorption by up to 0.02 eV (0.8%), a wider cell (where the site was the same) by 0.006 eV (0.3%), and more held layers by 0.04 eV (1.9%), where the percentages are of those energies' mean size. The clean slab has no moment in rev-vdW-DF2, but r²SCAN+rVV10 has a magnetic state that is 41 meV an atom lower, which isn't used.", "method": "Plane-wave PAW DFT in our DFT code. rev-vdW-DF2 made the structures and vibrations, from starts that learned potentials proposed, and r²SCAN+rVV10, optB88-vdW and RPBE are single points on those structures. optB88-vdW is close kin to rev-vdW-DF2, so their agreement shows little, and RPBE has no dispersion, so it binds large fragments too weakly. A star marks what is adsorbed. Each fragment is alone in its cell on a clean face, where a film that grows is crowded and rough. Energies are electronic, with no zero-point energy unless they say so. The slab is Al32Co32, with its lowest 32 atoms held, in a cell of 0.91 nm² by 22.5 Å, with a dipole correction. Its k-mesh is 2×2 shifted for structures and 3×3 shifted for energies, which are extrapolated from a Gaussian smearing of 0.2 eV. Each energy had a search for lower electronic states. rev-vdW-DF2's also tested for a magnet, and the other methods have spin only where it found one. Wavenumbers are with the slab held still, so by the reduced mass the stretch of a bond to one of its atoms is too low, by up to about half where that atom is much the lighter. Reactants and products are each at their lowest found, and apart, from runs that aren't among those timed here. Atoms count as bonded within 1.22 times the sum of their covalent radii plus 0.1 Å, and hollows of different stacking aren't told apart.", "search": "The learned potential PET-MAD began 18 scans and 40 guesses with the bonds half made, and refined the lowest, which it also tried at 24 other places. Another learned potential climbed from 32 copies of the lowest tops. DFT tried 3 of the lowest paths, and a lower one may exist. Moves between sites and conformers are taken to be faster than the step. One calculator jumped between all these structures, which is the likely cause of any warning on its trajectory's energy.", "known_errors": ["Against 15 barriers of small molecules on Ru, Rh, Ir and NiAl, derived from measurements (three are those of functionals that match molecular beams, one of them RPBE), the mean absolute error was 0.41 eV (46% of the mean size) in rev-vdW-DF2, 0.50 (55%) in r²SCAN+rVV10, 0.35 (39%) in optB88-vdW and 0.16 (18%) in RPBE. On average rev-vdW-DF2 put the 7 from the gas 0.56 eV (77%) too low, the 5 splittings on the surface 0.29 eV (31%) too low and the 3 recombinations 0.28 eV (22%) too high. In rev-vdW-DF2, 29 differences between them of over 0.2 eV (0.87 on average) were 58% off, and 86% had the right sign. So rev-vdW-DF2 missed our pass mark (0.2 eV and 25%, with differences under 50% off and 85% right in sign). RPBE met it. Trends between faces are barely tested. No measured case had a halogen, a precursor or a large ligand, or was on Mo or a silicide.", "A random 162 steps were searched again on PET-MAD alone, about three times as hard and from another seed. In rev-vdW-DF2 its top was over 0.1 eV lower (about 14% of a typical barrier) in 24, and that much higher in 11. Only 10 of the lower ones were converged saddles that lead to the products, and those were at most 0.5 eV lower.", "As a test of the program alone, VASP made r²SCAN+rVV10 single points on the same structures for 1099 steps of smaller fragments without spin. Its barriers differed from our DFT code's by a mean 0.004 eV (0.6% of their mean size), and by at most 0.03."], "outcome": "The top is a saddle that was converged on DFT's forces, with a negative curvature along its mode. DFT relaxations from its two sides gave the structures before and after it. Those could stop at 0.05 eV/Å, so either may be a shelf and no true minimum.", "top_above_the_reactants_eV": {"rev-vdW-DF2": 1.68, "r²SCAN+rVV10": 1.68, "optB88-vdW": 1.72, "RPBE": 1.74, "range": "0.06 eV, 4% of their mean size (0.04 eV without RPBE)"}, "reaction_energy_eV": {"rev-vdW-DF2": -0.04, "r²SCAN+rVV10": -0.29, "optB88-vdW": 0.06, "RPBE": 0.21, "range": "0.50 eV, 333% of their mean size (0.35 eV without RPBE)", "signs": "differ"}, "rates": {"about": "By transition-state theory, at kT/h over the highest in free energy of the top and the two sides, with no tunnelling, diffusion or count of equivalent paths. Where two fragments meet, a constant is per site, and is to be multiplied by both coverages. The adsorbate's atoms vibrate harmonically on a rigid slab, with imaginary modes and those under 50 cm⁻¹ raised to that, which understates the entropy of what is loosely bound.", "°C": [200, 300, 400], "forward": {"rev-vdW-DF2_zero_point_change_to_the_top_eV": -0.1, "rev-vdW-DF2_prefactor_over_the_top_at_300_°C_per_s": "1.3e+13", "log10_rate_constant_per_s": {"rev-vdW-DF2": [-3.8, -0.8, 1.4], "r²SCAN+rVV10": [-3.7, -0.7, 1.4], "optB88-vdW": [-4.2, -1.1, 1.1], "RPBE": [-4.4, -1.2, 1.0], "range": [0.7, 0.5, 0.4], "range_without_RPBE": [0.5, 0.4, 0.3]}}, "backward": {"rev-vdW-DF2_zero_point_change_to_the_top_eV": 0.02, "rev-vdW-DF2_prefactor_over_the_top_at_300_°C_per_s": "2.1e+13", "log10_rate_constant_per_s": {"rev-vdW-DF2": [-5.3, -2.0, 0.3], "r²SCAN+rVV10": [-7.9, -4.2, -1.5], "optB88-vdW": [-4.6, -1.4, 0.8], "RPBE": [-3.2, -0.3, 1.8], "range": [4.7, 3.9, 3.3], "range_without_RPBE": [3.3, 2.8, 2.3]}}}, "in_rev-vdW-DF2": {"apart": {"CH3N*": "N to 1 Al and 2 Co", "CH3*": "C to 1 Al and 2 Co", "N*": "N to 3 Al and 2 Co"}, "along_the_path": {"before": {"eV_against_the_top_on_the_structures_mesh": -1.32, "parting_C1–N5_Å": 1.49, "bonded": "N to 2 Al and 2 Co"}, "top": {"eV_against_the_top_on_the_structures_mesh": 0.0, "parting_C1–N5_Å": 2.0, "bonded": "C to 1 Co; N to 2 Al and 2 Co"}, "after": {"eV_against_the_top_on_the_structures_mesh": -1.67, "parting_C1–N5_Å": 3.3, "bonded": "C to 2 Co; H to 1 Co; N to 3 Al and 2 Co"}}, "at_the_top": {"bonds_to_the_slab_Å": {"C1–Co(s)": [2.26], "N5–Co(s)": [1.76, 1.78], "N5–Al(s)": [2.06, 2.06]}, "own_bonds_Å": {"C1–H2": 1.1, "C1–H3": 1.09, "C1–H4": 1.09}, "bader_charge_e": -1.46, "bader_charges_e": {"C1": -0.1, "H2": 0.06, "H3": 0.04, "H4": 0.04, "N5": -1.5}, "work_function_eV": {"clean": 5.0, "with_it": 4.58}, "d_band_centre_of_the_bonded_atoms_when_clean_eV": -0.72, "moment_of_the_cell_μB": 1.27, "largest_move_of_a_slab_atom_Å": 0.34, "wavenumbers_cm-1": "545i 109 191 204 280 345 646 738 808 1095 1355 1376 2927 3056 3116", "structure_Å": "C1 0.00 0.00 2.16; H2 0.63 0.90 2.23; H3 0.50 -0.88 2.56; H4 -1.00 0.17 2.56; N5 -0.61 -0.86 0.46; Co(s) 0.37 0.52 -0.01; Al(s) -2.24 0.28 -0.06; Al(s) 1.01 -2.02 -0.06; Co(s) -1.60 -2.25 -0.06"}}, "doubts": ["Some of these results are doubtful; see the notes after them."], "notes_on_the_results": {"doubts": ["The top has a moment, but r²SCAN+rVV10 would make the whole slab a magnet. So that method ran without spin, and its energy includes rev-vdW-DF2's change with spin, of -0.01 eV."]}, "run_times": ["a search for a fragment's poses with the learned potential PET-MAD (69 atoms): 125 s on 16 vCPUs (AMD EPYC).", "a search for a step's saddles with the learned potential PET-MAD (69 atoms): 876 s on 16 vCPUs (AMD EPYC).", "rev-vdW-DF2 search for a saddle and its ends in our DFT code, with the learned potential PET-MAD choosing the steps, 2 runs (69 atoms): 253 to 337 s each on 16 vCPUs (AMD EPYC).", "rev-vdW-DF2 relaxation of a slab in our DFT code (64 atoms): 17 s on 16 vCPUs (AMD EPYC).", "rev-vdW-DF2 single point on a slab in our DFT code, with a search for lower electronic states, 4 runs (64 to 69 atoms): 11 to 376 s each on 16 vCPUs (AMD EPYC).", "r²SCAN+rVV10 single point on a slab in our DFT code, with a search for lower electronic states, 2 runs (64 to 69 atoms): 57 to 62 s each on 16 vCPUs (AMD EPYC).", "optB88-vdW single point on a slab in our DFT code, with a search for lower electronic states, 2 runs (64 to 69 atoms): 23 to 490 s each on 16 vCPUs (AMD EPYC).", "RPBE single point on a slab in our DFT code, with a search for lower electronic states, 2 runs (64 to 69 atoms): 15 to 407 s each on 16 vCPUs (AMD EPYC).", "searches for saddles and their ends with a learned potential, and not DFT (69 atoms): 33 s on one shared H100.", "rev-vdW-DF2 force constants of an adsorbate by finite differences in our DFT code (69 atoms): 217 s on 16 vCPUs (AMD EPYC)."]}